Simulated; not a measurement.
{"material": "amorphous SiO₂/largely crystalline HfO₂ with an oxide layer of 75% Nb and 25% Sr", "family": "dipole layers between amorphous silica and largely crystalline hafnia", "design": {"dopant": "Sr", "codopant": "Nb", "share": 75}, "added_cations_1e14_per_cm2": {"Nb": 5.44, "Sr": 1.81}, "method": "Learned potentials made this structure. NEP89 quenched the two films, and PET-MAD relaxed them, and then, with every mass set to 25 u, melted the middle of the stack at 5000 K, held it at 3200 K for 4.5 ps, cooled it to 1400 K in 9 ps and then to 100 K, and relaxed it. r²SCAN at 500 eV (PAW, Γ point, dipole correction) then relaxed it for up to 12 steps, towards 0.12 eV/Å. Atoms tagged 0 stayed where the potentials put them, and those tagged 2 moved as one body. The undoped stacks' and crystalline oxides' values were calculated beforehand in the DFT code, with the same PAW files. A threshold shift is the vacuum step of a blank, which is the same stack with a layer of HfO₂, less this stack's.", "check_against_measurements": "This method missed its check: for six elements, differences between mean shifts were 0.32 V off, where 0.25 was allowed and predicting no change gives 0.44. That supports a large change's direction, and not its size. The other quantities are unchecked. No measured shift was compared for Nb. Measured with Sr alone, in other stacks: the most negative of five caps of unknown dose (Kirsch et al., Applied Physics Letters, 2008), whose shifts were 0.25 to 0.6 V in size (Sivasubramani et al., VLSI Symposium 2007).", "limits": "There is no silicon channel, gate metal or fixed charge, and the layer was put at the interface by hand. The potentials have no explicit long-range electrostatics. PET-MAD's energies favour large dipoles more than r²SCAN's do, so it probably exaggerates differences between layers. The slab's free faces can set its gap. The melt's height is fixed by an assumed volume for each oxide, which the added thickness mostly repeats.", "note": "This is one small glass. Its step scatters from glass to glass by 0.6 to 1.2 V, depending on the layer, so only the mean of many is a prediction. A state's shares are as the DFT code divides it among the atoms, and another division would give other shares.", "zero_of_the_shifts": "The blank only adds HfO₂ to HfO₂, which should shift nothing, yet its vacuum step lies 0.26 ± 0.05 V from that of the stack with no layer, for an unknown cause. So the zero of these shifts is unsure by about that much, and those from the blank were mostly more negative than the measured ones.", "threshold_shift_of_all_cells_V": {"mean": -0.516, "standard_error": 0.071, "cells": 128, "mean_from_the_stack_with_no_layer": -0.252}, "r2SCAN": {"vacuum_step_hafnia_less_silica_eV": -1.259, "slab_gap_eV": 3.11, "highest_filled_state_shares": {"O": 0.96, "Si": 0.0, "Hf": 0.04, "Sr": 0.0, "Nb": 0.0}, "lowest_empty_state_shares": {"O": 0.32, "Si": 0.01, "Hf": 0.01, "Sr": 0.0, "Nb": 0.66}, "threshold_shift_V": 0.114, "largest_force_left_eV_per_angstrom": 0.117, "dopants": {"Nb": {"effective_coordination_number": 4.55, "oxygen_bond_angstrom": 1.904, "share_of_its_oxygens_on_Si": 0.27, "share_of_its_oxygens_on_Hf": 0.41}, "Sr": {"effective_coordination_number": 5.27, "oxygen_bond_angstrom": 2.506, "share_of_its_oxygens_on_Si": 0.25, "share_of_its_oxygens_on_Hf": 0.5}}, "Si_O_Si_bridges": 44, "oxygens_on_one_Si": 8, "O_O_bonds": 0}, "structure_from_the_learned_potentials": {"cell_angstrom": [10.5, 10.5, 30.0], "elements": "O O O O O O O O O Si O O Si Si O Si Si Si O O O O O O O Si O O O O O Si O O O O O O O O O O Si Si Si O Si O O O Si O O O Si Si O O Si Si Si O Si O Si Si O O Si O Si Si O Hf O O Hf Hf Hf O O Hf Hf O O O O Hf O O O O Hf Hf Hf Hf Hf O O O O Hf Hf O O O Hf O Hf O O O Hf Hf O O Hf O O Hf O Hf O O O Hf Hf O O O O O O Hf O O O O O O O O O O Sr O O Nb O Nb O O O O O O Nb O O O O O O Nb O O Nb Sr Nb", "tags": "0110111011010100010100100010011100100001110011011111110100010000010011112111221212211112112211111122211222221222112122222212122111112212221211111111111111111111111111111", "positions_angstrom": [[2.528, 2.356, 7.972], [2.874, 7.934, 11.088], [9.442, 0.275, 10.999], [9.384, 2.866, 5.7], [2.372, 2.562, 12.456], [0.42, 4.409, 12.017], [8.946, 7.992, 15.17], [5.701, 1.542, 8.358], [4.002, 2.23, 10.343], [1.63, 7.806, 10.104], [9.777, 0.232, 5.969], [0.769, 6.594, 10.705], [1.121, 2.605, 8.746], [9.38, 0.69, 12.579], [4.651, 5.591, 5.43], [5.046, 5.304, 8.584], [5.757, 1.38, 6.745], [9.854, 9.607, 9.977], [10.267, 6.33, 7.785], [7.876, 1.153, 12.925], [6.161, 8.542, 8.087], [0.676, 4.146, 8.59], [4.079, 8.739, 13.09], [8.3, 8.687, 6.418], [2.06, 7.514, 8.57], [2.782, 2.344, 6.354], [3.014, 0.112, 11.49], [6.246, 7.569, 5.644], [6.214, 5.723, 7.552], [9.098, 8.292, 10.466], [0.92, 9.259, 10.108], [10.154, 5.594, 11.283], [2.756, 3.814, 5.666], [6.211, 10.37, 6.27], [6.566, 1.988, 10.788], [10.495, 1.789, 7.905], [9.468, 9.701, 8.424], [2.093, 6.323, 6.261], [4.251, 1.66, 6.132], [5.036, 9.132, 10.47], [1.394, 1.958, 10.203], [6.852, 7.245, 10.522], [6.706, 8.83, 6.59], [8.045, 3.649, 6.286], [3.793, 9.185, 11.538], [6.686, 3.561, 12.858], [3.29, 5.213, 6.248], [7.683, 8.428, 12.75], [10.332, 1.962, 12.731], [4.722, 6.674, 9.384], [2.732, 1.676, 11.133], [5.573, 4.038, 9.425], [5.258, 1.363, 13.1], [9.006, 6.355, 12.138], [1.117, 7.121, 7.299], [6.545, 1.947, 12.42], [1.428, 1.684, 5.705], [7.371, 4.934, 5.458], [9.78, 4.975, 8.551], [0.902, 3.13, 12.89], [6.162, 5.963, 5.947], [6.855, 2.518, 6.31], [9.676, 9.382, 6.853], [8.59, 4.231, 7.726], [10.389, 1.69, 6.273], [5.721, 7.945, 9.564], [3.717, 4.89, 7.779], [0.492, 8.458, 6.608], [7.607, 7.834, 14.249], [9.24, 5.093, 10.041], [5.463, 2.436, 9.698], [8.12, 7.555, 11.461], [3.518, 9.16, 24.57], [3.278, 4.572, 19.073], [10.497, 2.938, 20.823], [3.548, 10.352, 17.141], [1.769, 2.759, 24.14], [1.77, 8.008, 24.138], [10.485, 4.378, 19.282], [7.021, 6.719, 24.506], [6.867, 2.8, 20.115], [3.518, 5.344, 23.039], [5.27, 8.007, 24.138], [1.74, 0.584, 18.832], [7.078, 0.364, 20.944], [3.742, 2.869, 20.16], [7.005, 8.131, 20.27], [0.023, 0.095, 23.039], [3.146, 4.573, 17.034], [10.42, 8.185, 20.596], [0.017, 3.91, 24.563], [5.268, 9.475, 22.75], [1.734, 1.851, 20.452], [5.323, 1.673, 20.524], [5.292, 6.793, 20.381], [0.042, 9.675, 19.134], [9.385, 6.949, 17.038], [8.985, 5.815, 18.76], [0.02, 6.72, 24.506], [3.521, 1.47, 24.512], [1.77, 4.224, 22.748], [7.128, 9.765, 19.142], [3.54, 9.639, 19.197], [8.772, 9.478, 22.746], [1.772, 1.497, 22.558], [8.773, 6.749, 22.552], [8.769, 2.757, 24.133], [0.02, 9.162, 24.564], [8.731, 1.896, 20.366], [7.017, 3.908, 24.559], [5.266, 1.496, 22.552], [7.021, 1.468, 24.503], [8.73, 6.947, 20.44], [1.774, 7.17, 20.487], [5.269, 6.746, 22.554], [7.195, 6.683, 16.928], [5.268, 2.758, 24.133], [8.769, 4.227, 22.745], [8.775, 1.499, 22.55], [0.019, 5.343, 23.038], [1.772, 6.746, 22.555], [7.02, 0.092, 23.037], [0.129, 0.388, 20.819], [3.52, 3.911, 24.566], [9.895, 10.059, 13.648], [7.019, 5.344, 23.038], [3.52, 0.093, 23.044], [10.418, 5.63, 20.933], [3.641, 8.138, 20.623], [1.793, 8.591, 18.949], [3.48, 5.624, 20.906], [3.422, 0.378, 20.872], [1.772, 9.472, 22.746], [8.771, 8.01, 24.134], [5.35, 0.295, 19.065], [3.519, 6.719, 24.51], [0.02, 1.469, 24.51], [5.267, 4.225, 22.744], [1.631, 3.265, 18.942], [7.02, 9.16, 24.563], [4.516, 5.863, 13.533], [9.064, 3.092, 18.747], [1.662, 5.827, 19.04], [9.016, 8.354, 18.449], [7.043, 4.273, 18.107], [1.509, 8.037, 13.858], [5.105, 5.452, 18.896], [3.278, 7.188, 14.206], [4.046, 7.718, 15.788], [6.067, 4.846, 14.055], [0.902, 3.608, 14.412], [4.976, 8.138, 18.511], [7.34, 6.208, 14.174], [5.99, 4.157, 15.674], [6.29, 8.484, 14.901], [8.779, 0.38, 18.995], [1.6, 4.39, 16.016], [1.921, 10.325, 15.019], [0.065, 5.042, 16.905], [7.05, 5.709, 20.916], [2.212, 5.786, 14.858], [0.19, 10.218, 16.89], [0.566, 7.746, 16.373], [5.847, 7.929, 16.803], [6.713, 9.503, 17.139], [1.893, 2.404, 16.376], [0.425, 9.061, 14.982], [4.65, 10.453, 14.753], [1.872, 0.637, 16.785]]}, "structure_after_r2SCAN": {"cell_angstrom": [10.5, 10.5, 30.0], "elements": "O O O O O O O O O Si O O Si Si O Si Si Si O O O O O O O Si O O O O O Si O O O O O O O O O O Si Si Si O Si O O O Si O O O Si Si O O Si Si Si O Si O Si Si O O Si O Si Si O Hf O O Hf Hf Hf O O Hf Hf O O O O Hf O O O O Hf Hf Hf Hf Hf O O O O Hf Hf O O O Hf O Hf O O O Hf Hf O O Hf O O Hf O Hf O O O Hf Hf O O O O O O Hf O O O O O O O O O O Sr O O Nb O Nb O O O O O O Nb O O O O O O Nb O O Nb Sr Nb", "tags": "0110111011010100010100100010011100100001110011011111110100010000010011112111221212211112112211111122211222221222112122222212122111112212221211111111111111111111111111111", "positions_angstrom": [[2.528, 2.356, 7.972], [2.853, 8.027, 11.093], [9.512, 0.476, 10.937], [9.384, 2.866, 5.7], [2.331, 2.654, 12.461], [0.449, 4.543, 11.994], [8.936, 8.311, 15.174], [5.701, 1.542, 8.358], [3.992, 2.281, 10.343], [1.62, 7.885, 10.087], [9.777, 0.232, 5.969], [0.722, 6.714, 10.696], [1.121, 2.605, 8.746], [9.378, 0.878, 12.52], [4.651, 5.591, 5.43], [5.046, 5.304, 8.584], [5.757, 1.38, 6.745], [9.88, 9.732, 9.977], [10.267, 6.33, 7.785], [7.864, 1.284, 12.882], [6.161, 8.542, 8.087], [0.676, 4.146, 8.59], [4.163, 8.863, 13.055], [8.3, 8.687, 6.418], [2.06, 7.514, 8.57], [2.782, 2.344, 6.354], [3.035, 0.198, 11.53], [6.246, 7.569, 5.644], [6.214, 5.723, 7.552], [9.121, 8.475, 10.584], [0.948, 9.358, 10.054], [10.127, 5.697, 11.275], [2.756, 3.814, 5.666], [6.211, 10.37, 6.27], [6.559, 2.078, 10.799], [10.495, 1.789, 7.905], [9.468, 9.701, 8.424], [2.093, 6.323, 6.261], [4.251, 1.66, 6.132], [5.02, 9.179, 10.425], [1.393, 1.982, 10.208], [6.889, 7.338, 10.512], [6.706, 8.83, 6.59], [8.045, 3.649, 6.286], [3.803, 9.264, 11.514], [6.811, 3.778, 12.849], [3.29, 5.213, 6.248], [7.623, 8.554, 12.763], [10.272, 2.177, 12.779], [4.748, 6.67, 9.412], [2.723, 1.756, 11.154], [5.578, 4.048, 9.416], [5.265, 1.698, 13.153], [8.974, 6.445, 12.136], [1.117, 7.121, 7.299], [6.578, 2.172, 12.43], [1.428, 1.684, 5.705], [7.371, 4.934, 5.458], [9.78, 4.975, 8.551], [0.896, 3.298, 12.926], [6.162, 5.963, 5.947], [6.855, 2.518, 6.31], [9.676, 9.382, 6.853], [8.59, 4.231, 7.726], [10.389, 1.69, 6.273], [5.723, 7.967, 9.562], [3.717, 4.89, 7.779], [0.492, 8.458, 6.608], [7.572, 8.081, 14.303], [9.24, 5.142, 10.036], [5.455, 2.454, 9.691], [8.114, 7.683, 11.498], [3.437, 9.842, 24.575], [3.207, 5.179, 19.059], [10.431, 3.557, 20.851], [3.47, 10.748, 17.119], [1.688, 3.441, 24.145], [1.688, 8.69, 24.142], [10.421, 4.947, 19.318], [6.94, 7.401, 24.511], [6.805, 3.402, 20.117], [3.437, 6.026, 23.044], [5.188, 8.689, 24.143], [1.677, 1.155, 18.812], [6.989, 0.983, 20.936], [3.682, 3.494, 20.152], [6.953, 8.756, 20.253], [-0.059, 0.776, 23.044], [3.053, 5.105, 17.016], [10.341, 8.819, 20.62], [-0.064, 4.592, 24.568], [5.187, 10.156, 22.755], [1.668, 2.446, 20.436], [5.254, 2.294, 20.52], [5.223, 7.404, 20.374], [-0.041, 10.248, 19.132], [9.375, 7.431, 17.062], [8.922, 6.348, 18.79], [-0.061, 7.402, 24.511], [3.439, 2.152, 24.517], [1.688, 4.905, 22.753], [7.009, 10.368, 19.109], [3.474, 10.219, 19.224], [8.69, 10.16, 22.751], [1.69, 2.179, 22.563], [8.691, 7.431, 22.557], [8.688, 3.439, 24.138], [-0.061, 9.844, 24.569], [8.676, 2.466, 20.365], [6.935, 4.59, 24.564], [5.185, 2.177, 22.557], [6.939, 2.15, 24.508], [8.666, 7.559, 20.427], [1.69, 7.764, 20.483], [5.188, 7.428, 22.559], [7.151, 7.175, 17.008], [5.186, 3.44, 24.138], [8.687, 4.909, 22.75], [8.694, 2.18, 22.555], [-0.063, 6.025, 23.043], [1.69, 7.427, 22.559], [6.938, 0.774, 23.042], [0.036, 1.029, 20.8], [3.438, 4.593, 24.57], [9.897, 10.231, 13.55], [6.937, 6.026, 23.042], [3.438, 0.775, 23.048], [10.362, 6.272, 20.941], [3.567, 8.76, 20.648], [1.723, 9.174, 18.97], [3.401, 6.253, 20.89], [3.346, 1.012, 20.875], [1.691, 10.154, 22.751], [8.689, 8.692, 24.139], [5.256, 0.918, 19.043], [3.438, 7.4, 24.514], [-0.062, 2.151, 24.514], [5.186, 4.907, 22.748], [1.564, 3.846, 18.946], [6.938, 9.842, 24.568], [4.563, 6.025, 13.666], [9.017, 3.639, 18.757], [1.577, 6.416, 19.031], [9.004, 8.866, 18.442], [6.988, 4.806, 18.098], [1.617, 8.415, 13.901], [5.028, 6.069, 18.863], [3.33, 7.415, 14.241], [4.014, 8.025, 15.829], [6.144, 5.028, 14.09], [0.91, 3.847, 14.426], [4.937, 8.734, 18.568], [7.349, 6.445, 14.304], [6.052, 4.308, 15.688], [6.278, 8.796, 14.936], [8.689, 0.931, 18.986], [1.521, 4.781, 16.021], [1.868, 10.778, 14.983], [-0.005, 5.495, 16.888], [6.97, 6.35, 20.918], [2.107, 6.104, 14.762], [0.144, 10.663, 16.868], [0.583, 8.184, 16.397], [5.783, 8.383, 16.852], [6.625, 9.995, 17.112], [1.917, 2.852, 16.452], [0.467, 9.42, 14.956], [4.545, 10.737, 14.697], [1.818, 1.071, 16.77]]}, "run_times": ["melt and quench of 2 cells with the learned potential PET-MAD, 64 runs (169 atoms): 2,205 to 4,944 s each on 4 vCPUs (AMD EPYC, Intel Xeon).", "r²SCAN relaxation, 128 runs (169 atoms): 111 to 1,099 s each on 16 vCPUs (AMD EPYC, Intel Xeon).", "HSE06 single point, 4 runs (169 atoms): 455 to 618 s each on 16 vCPUs (AMD EPYC)."]}